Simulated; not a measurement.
{"material": "amorphous Al₇₆Ca₁₃Si₁₁ oxide", "family": "silicate glasses and oxynitrides", "design": {"base": "Al", "second": "Ca", "second_percent": 13, "third": "Si", "third_percent": 11, "fourth": null, "fourth_percent": 0, "nitrogen": 0}, "nominal_atomic_percent": {"Al": 30.52, "Ca": 5.22, "O": 59.84, "Si": 4.42}, "method": "The learned potential PET-MAD-S 1.6 cooled 6 melts of about 98 atoms (starting temperature 3100 to 3600 K) at 68 to 79 K/ps, with its pressure corrected to DFT's, to 45% of their starting temperature, and then to 300 K in a few ps. r²SCAN+rVV10 then relaxed each glass's atoms and volume at 0 K. Springs kept the hot anions from pairing. So fast a quench leaves more disorder than a real glass has, and the composition may really crystallise or unmix. VASP then calculated the cells in r²SCAN+rVV10 at one k-point, without spin. A cell counts as relaxed if no force is over 0.15 eV/Å. A learned potential proposes how the ions follow a strain or a field, and directions in which it slides are pinned. That can leave one cell's modulus a fifth too high. The moduli are Voigt's averages, an upper bound. Neighbours are counted within 1.32 times the cation's usual distance to its three nearest anions, and their means are over the cations. The mean bond length averages each kind of bond's median. The formation energy is from the elements' crystals and molecules, whose runs had their own cutoff and k-meshes, with no correction. The electrons' responses are plain r²SCAN's. The spectrum is of independent electrons on a finer mesh, with the empty bands raised by HSE06's shift. Tauc's line is fitted where α is 30,000 to 200,000 per cm, and no gap is given where it ends well below the cells' lowest transitions. The index is at 633 nm, from ε∞ in a finite field, with that spectrum's dispersion.", "check_against_measurements": {"summary": "Against measurements on dense films and bulk glasses of oxides and oxynitrides, this method's mean error, and its root-mean-square error in a change, were: density 1% low and 5% (45 cases); Young's modulus 18% low and 21% (29 cases); index 1% high and 3% (34 cases); dielectric constant κ 3% low and 37% (76 cases); Tauc gap 13% low and 23% (31 cases, and 1 with no value). Over amorphous materials of all sorts, they were 1% high and 2% for 50 bond lengths, and 1% high and 13% for 53 coordination numbers. No formation energy or thermal conductivity was compared.", "properties": {"density": {"bar": "met", "least_change_taken_as_resolved": "12%"}, "Young's modulus": {"bar": "missed, with an error in a change of 21% (23% among films), against a bar of 11% and 64% for predicting no change", "least_change_taken_as_resolved": "26%"}, "refractive index": {"bar": "missed, with an error in a change of 4.1% among films, against a bar of 3.5% and 19% for predicting no change", "least_change_taken_as_resolved": "7%"}, "dielectric constant κ": {"bar": "missed, with an error in a change of 37% (45% among films), against a bar of 15% and 90% for predicting no change", "least_change_taken_as_resolved": "57%"}, "Tauc gap": {"bar": "missed, with an error in a change of 23%, against a bar of 9% and 39% for predicting no change", "least_change_taken_as_resolved": "26%"}, "mean bond length": {"bar": "missed, with an error in a change of 2.7% among films, against a bar of 2% and 22% for predicting no change", "least_change_taken_as_resolved": "4%"}, "mean coordination number": {"bar": "missed, with an error in a change of 13% (15% among films), against a bar of 10% and 69% for predicting no change", "least_change_taken_as_resolved": "17%"}}}, "density_g_per_cm3": {"mean": 2.974, "standard_error": 0.021, "cells": 6}, "youngs_modulus_gpa": {"mean": 116.621, "standard_error": 4.496, "cells": 6}, "refractive_index": {"mean": 1.657, "standard_error": 0.002, "cells": 4}, "static_dielectric_constant": {"mean": 8.438, "standard_error": 0.122, "cells": 4}, "tauc_gap_ev": {"mean": 5.692, "standard_error": 0.06, "cells": 4}, "mean_coordination": {"mean": 4.654, "standard_error": 0.059, "cells": 6}, "mean_bond_length_angstrom": {"mean": 1.893, "standard_error": 0.008, "cells": 6}, "formation_energy_ev_per_atom": {"mean": -3.211, "standard_error": 0.006, "cells": 6}, "reuss_lower_bound_on_youngs_modulus_gpa": 109.626, "neighbours": {"Al": {"O": {"number": 4.433, "median_distance_angstrom": 1.797}}, "Ca": {"O": {"number": 6.484, "median_distance_angstrom": 2.408}}, "O": {"Al": {"number": 2.261, "median_distance_angstrom": 1.797}, "Ca": {"number": 0.569, "median_distance_angstrom": 2.408}, "Si": {"number": 0.295, "median_distance_angstrom": 1.632}}, "Si": {"O": {"number": 4.0, "median_distance_angstrom": 1.632}}}, "spectrum": {"note": "Near and below the gap it includes the defect states that so fast a quench leaves.", "photon_energy_ev": [4.7, 5.2, 5.7, 6.2, 6.7, 7.2, 7.7, 8.2, 8.7], "epsilon_2": [0.0, 0.001, 0.02, 0.076, 0.18, 0.349, 0.584, 0.809, 1.18]}, "notes_on_the_results": {"remarks": ["HSE06's highest filled and lowest empty levels at Γ, which may be a defect's, lie 5.30, 4.99, 5.74, 5.30 eV apart in the cells. It puts the six levels on each side of the gap 1.16 eV further apart, on average, than r²SCAN does.", "Tauc's line is fitted to the cells' mean r²SCAN spectrum of independent electrons, raised by that much, where α is 30,000 to 200,000 cm⁻¹. α first reaches 10,000 cm⁻¹ at 6.10 eV and 100,000 cm⁻¹ at 7.55 eV.", "The cells' own indices are 1.655, 1.656, 1.664, 1.653, and those cells' mean density is 2.996 g/cm³."]}, "run_times": ["melt and quench on the learned potential PET-MAD-S 1.6 (with VASP's single points, to correct its pressure), 6 runs (97 to 100 atoms): 5,249 to 7,150 s each on 4 vCPUs (AMD EPYC).", "r²SCAN+rVV10 relaxation in VASP, 6 runs (97 to 100 atoms): 255 to 456 s each on 16 vCPUs (AMD EPYC, Intel Xeon).", "r²SCAN response to a field in VASP, 4 runs (97 to 100 atoms): 816 to 1,364 s each on 16 vCPUs (AMD EPYC).", "r²SCAN+rVV10 force constants in VASP, 4 runs (97 to 100 atoms): 451 to 684 s each on 16 vCPUs (AMD EPYC, Intel Xeon).", "r²SCAN+rVV10 elastic constants in VASP, 6 runs (97 to 100 atoms): 676 to 1,178 s each on 16 vCPUs (AMD EPYC).", "HSE06 levels in VASP, 4 runs (97 to 100 atoms): 101 to 148 s each on 16 vCPUs (AMD EPYC).", "r²SCAN optical spectrum in VASP, 4 runs (97 to 100 atoms): 256 to 621 s each on 16 vCPUs (AMD EPYC)."]}